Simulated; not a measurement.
{"formula": "Pd6Sn2Si", "space_group": "P-62m", "property": "band gap", "method": {"name": "HSE06, without phonons or spin–orbit coupling", "program": "dft", "known_error": "In our tests HSE06 closed several narrow gaps, of up to 0.3 eV, and an optical one of 0.75 eV. A zero can also be false where the real crystal has a lower symmetry."}, "values": {"band_gap_eV": 0.0, "band_gap_with_spin_orbit_eV": null}, "structure": {"cell": {"a": 6.948, "c": 3.463}, "sites": [["Pd", "3f", 0.2453, 0, 0], ["Pd", "3g", 0.62, 0, 0.5], ["Sn", "2c", "1/3", "2/3", 0], ["Si", "1b", 0, 0, 0.5]], "relaxed_in": "r²SCAN", "starting_structure": "a calculated one from the Open Quantum Materials Database"}, "ground_state": {"method": "r²SCAN", "program": "dft", "energy_above_hull_meV_per_atom": 0, "band_gap_eV": 0.0, "band_gap_with_spin_orbit_eV": 0.0, "magnetic_order": "none"}, "notes_on_the_results": {"notes": ["HSE06 with spin–orbit coupling wasn't run, since so plain a metal would have no gap with it either."]}, "run_times": {"this_property": ["HSE06 single point with band energies (9 atoms, 128 k-points, bands at 4 k-points): 88 s on 16 vCPUs (Intel Xeon)."]}}